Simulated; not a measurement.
{"material": "amorphous Ta₈₀Hf₂₀ oxide", "family": "amorphous high-κ oxides", "design": {"base": "Ta", "second": "Hf", "second_percent": 20, "third": null, "third_percent": 0, "fourth": null, "fourth_percent": 0, "nitrogen": 0}, "nominal_atomic_percent": {"Hf": 5.88, "O": 70.59, "Ta": 23.53}, "method": "One cell of this glass, which learned potentials quenched from the melt and DFT then relaxed. One cell's values scatter about the glass's. Springs kept the hot anions from pairing. So fast a quench leaves more disorder than a real glass has, and the composition may really crystallise or unmix. VASP then calculated the cells in r²SCAN+rVV10 at one k-point, without spin. A cell counts as relaxed if no force is over 0.15 eV/Å. A learned potential proposes how the ions follow a strain or a field, and directions in which it slides are pinned. That can leave one cell's modulus a fifth too high. The moduli are Voigt's averages, an upper bound. Neighbours are counted within 1.32 times the cation's usual distance to its three nearest anions, and their means are over the cations. The mean bond length averages each kind of bond's median. The formation energy is from the elements' crystals and molecules, whose runs had their own cutoff and k-meshes, with no correction. The electrons' responses are plain r²SCAN's. The spectrum is of independent electrons on a finer mesh, with the empty bands raised by HSE06's shift. Tauc's line is fitted where α is 30,000 to 200,000 per cm, and no gap is given where it ends well below the cells' lowest transitions. The index is at 633 nm, from ε∞ in a finite field, with that spectrum's dispersion.", "check_against_measurements": {"summary": "Against measurements on dense films and bulk glasses of oxides and oxynitrides, this method's mean error, and its root-mean-square error in a change, were: density 1% low and 5% (45 cases); Young's modulus 18% low and 21% (29 cases); index 1% high and 3% (34 cases); dielectric constant κ 3% low and 37% (76 cases); Tauc gap 13% low and 23% (31 cases, and 1 with no value). Over amorphous materials of all sorts, they were 1% high and 2% for 50 bond lengths, and 1% high and 13% for 53 coordination numbers. No formation energy or thermal conductivity was compared.", "properties": {"density": {"bar": "met", "least_change_taken_as_resolved": "12%"}, "Young's modulus": {"bar": "missed, with an error in a change of 21% (23% among films), against a bar of 11% and 64% for predicting no change", "least_change_taken_as_resolved": "26%"}, "refractive index": {"bar": "missed, with an error in a change of 4.1% among films, against a bar of 3.5% and 19% for predicting no change", "least_change_taken_as_resolved": "7%"}, "dielectric constant κ": {"bar": "missed, with an error in a change of 37% (45% among films), against a bar of 15% and 90% for predicting no change", "least_change_taken_as_resolved": "57%"}, "Tauc gap": {"bar": "missed, with an error in a change of 23%, against a bar of 9% and 39% for predicting no change", "least_change_taken_as_resolved": "26%"}, "mean bond length": {"bar": "missed, with an error in a change of 2.7% among films, against a bar of 2% and 22% for predicting no change", "least_change_taken_as_resolved": "4%"}, "mean coordination number": {"bar": "missed, with an error in a change of 13% (15% among films), against a bar of 10% and 69% for predicting no change", "least_change_taken_as_resolved": "17%"}}}, "atoms_in_the_cell": {"Hf": 6, "O": 72, "Ta": 24}, "density_g_per_cm3": 8.291, "youngs_modulus_gpa": 97.315, "mean_coordination": 5.833, "mean_bond_length_angstrom": 1.992, "formation_energy_ev_per_atom": -3.156, "bulk_modulus_gpa": 88.491, "shear_modulus_gpa": 36.954, "failures": [], "structure_from_the_learned_potential": {"cubic_cell_side_angstrom": 11.207, "positions_angstrom": {"Hf": [[4.919, 3.668, 7.624], [5.543, 10.295, 7.252], [1.454, 6.268, 3.102], [3.451, 7.268, 6.714], [3.282, 5.817, 9.631], [8.846, 10.006, 8.41]], "O": [[5.144, 6.618, 5.492], [9.769, 4.36, 5.831], [6.618, 3.602, 0.732], [7.227, 0.115, 7.818], [0.984, 5.555, 1.28], [2.694, 6.174, 5.019], [0.865, 9.495, 1.239], [8.451, 4.912, 2.5], [10.362, 8.759, 9.026], [3.636, 10.922, 7.38], [4.739, 3.906, 5.522], [5.414, 5.514, 2.846], [1.718, 9.631, 9.875], [5.475, 8.328, 3.022], [0.928, 8.282, 3.593], [9.316, 10.281, 6.459], [9.508, 8.608, 0.842], [10.291, 6.955, 2.724], [4.059, 2.014, 3.702], [9.179, 1.004, 9.1], [5.676, 8.288, 0.214], [11.02, 3.108, 9.2], [1.116, 6.611, 10.012], [3.008, 7.634, 8.709], [7.739, 8.525, 7.622], [9.65, 2.74, 3.157], [7.781, 6.877, 10.181], [7.688, 0.144, 4.22], [1.151, 7.319, 7.078], [0.124, 0.439, 10.97], [9.893, 5.323, 10.425], [2.694, 0.693, 10.114], [10.58, 7.558, 5.491], [3.716, 10.096, 0.647], [0.351, 5.121, 4.43], [3.232, 7.083, 2.448], [7.718, 9.765, 10.145], [7.308, 7.068, 1.72], [5.35, 10.991, 3.205], [0.946, 4.894, 7.353], [7.004, 9.935, 1.426], [2.174, 0.951, 1.724], [1.975, 4.247, 9.762], [3.97, 5.47, 7.694], [0.898, 2.775, 6.064], [3.201, 2.736, 7.774], [10.127, 10.635, 2.993], [1.106, 9.706, 7.477], [4.766, 4.203, 9.687], [6.864, 2.547, 3.277], [2.766, 8.804, 5.569], [2.871, 4.503, 3.14], [0.266, 10.513, 5.07], [4.175, 6.177, 0.131], [5.239, 10.3, 9.364], [1.061, 2.651, 3.432], [6.478, 9.231, 5.392], [0.095, 3.123, 0.493], [7.035, 5.883, 7.667], [8.501, 8.721, 3.41], [9.748, 6.176, 7.831], [7.803, 6.646, 4.95], [0.969, 1.154, 8.018], [9.855, 1.648, 5.43], [3.693, 3.067, 0.925], [5.572, 1.003, 0.295], [8.169, 3.672, 9.152], [8.847, 2.119, 0.553], [5.483, 0.7, 5.922], [5.832, 2.116, 9.187], [5.155, 8.271, 7.31], [6.835, 2.885, 6.924]], "Ta": [[10.879, 5.846, 6.297], [8.476, 5.549, 9.041], [7.488, 1.986, 8.364], [10.66, 8.983, 2.343], [6.765, 7.393, 6.464], [2.167, 11.039, 8.456], [1.963, 10.874, 0.393], [7.744, 8.361, 0.2], [5.219, 2.857, 11.056], [4.273, 5.262, 4.379], [1.34, 3.092, 7.895], [8.178, 3.122, 2.078], [5.789, 1.235, 4.213], [0.913, 8.861, 5.581], [0.428, 4.787, 10.871], [10.876, 3.194, 4.664], [9.577, 11.156, 4.864], [4.913, 6.981, 1.682], [6.737, 9.597, 3.461], [5.459, 10.311, 11.176], [10.303, 1.869, 10.534], [8.48, 6.703, 3.175], [2.735, 2.608, 2.576], [0.938, 8.145, 8.9]]}}, "structure_relaxed_by_dft": {"cubic_cell_side_angstrom": 10.956, "positions_angstrom": {"Hf": [[4.782, 3.228, 7.326], [5.348, 10.126, 6.956], [1.394, 6.224, 3.018], [3.329, 7.066, 6.537], [3.435, 5.523, 9.333], [8.705, 9.782, 8.206]], "O": [[5.007, 6.353, 5.366], [9.344, 4.459, 5.807], [6.721, 3.468, 0.73], [7.119, 0.052, 7.421], [1.123, 5.008, 1.312], [2.575, 6.103, 4.812], [0.983, 9.135, 1.213], [8.653, 4.493, 2.755], [10.154, 8.601, 9.006], [3.429, 10.644, 7.106], [4.517, 3.454, 5.157], [5.268, 5.318, 2.777], [1.96, 9.478, 9.664], [5.496, 8.06, 2.993], [0.855, 8.253, 3.645], [9.477, 10.007, 6.336], [9.403, 8.437, 0.723], [10.257, 6.734, 2.509], [3.434, 2.094, 3.196], [8.968, 0.867, 8.989], [5.574, 8.071, 0.228], [10.644, 3.343, 9.044], [0.957, 6.503, 9.98], [2.973, 7.311, 8.562], [7.706, 8.266, 7.399], [9.19, 2.104, 3.68], [7.521, 6.674, 9.937], [7.776, 10.869, 4.271], [1.065, 7.267, 7.01], [0.167, 0.209, 10.727], [9.502, 5.076, 10.537], [2.79, 0.784, 10.021], [10.236, 7.605, 5.45], [3.815, 9.921, 0.789], [0.207, 5.166, 4.394], [3.066, 7.094, 2.215], [7.427, 9.527, 9.89], [7.281, 6.656, 1.625], [5.251, 10.861, 3.258], [1.002, 4.816, 6.972], [6.956, 9.703, 1.423], [1.882, 0.987, 1.717], [1.956, 4.177, 9.345], [3.81, 5.099, 7.32], [0.555, 2.574, 5.881], [2.927, 2.296, 7.606], [10.021, 10.5, 3.023], [1.02, 9.68, 7.472], [4.964, 4.122, 9.247], [6.52, 2.375, 3.199], [2.639, 8.698, 5.54], [2.73, 4.487, 3.004], [0.494, 10.735, 4.991], [4.24, 5.829, 0.135], [5.04, 10.089, 9.04], [0.621, 2.958, 3.121], [6.274, 9.034, 5.297], [0.677, 2.831, 0.315], [6.935, 5.705, 7.502], [8.439, 8.439, 3.233], [9.669, 6.021, 7.927], [7.637, 6.465, 4.8], [0.624, 1.266, 8.28], [8.998, 1.693, 6.241], [3.709, 3.01, 0.595], [5.734, 0.968, 0.232], [8.013, 3.424, 8.862], [9.03, 2.021, 0.75], [5.103, 0.953, 5.805], [5.763, 1.947, 8.711], [5.024, 8.052, 7.176], [6.645, 3.056, 6.543]], "Ta": [[10.572, 5.916, 6.213], [8.252, 5.306, 8.886], [7.631, 1.939, 7.63], [10.438, 8.857, 2.341], [6.613, 7.201, 6.313], [2.176, 0.099, 8.357], [2.044, 10.572, 0.506], [7.656, 8.117, 0.203], [5.313, 2.747, 10.633], [4.124, 5.037, 4.244], [1.191, 3.086, 7.721], [7.993, 2.876, 2.12], [4.985, 1.594, 4.049], [0.802, 8.994, 5.578], [0.37, 4.721, 10.537], [10.388, 3.333, 4.613], [9.473, 0.289, 4.902], [4.801, 6.845, 1.634], [6.617, 9.522, 3.392], [5.472, 10.074, 10.811], [10.232, 1.688, 10.217], [8.431, 6.493, 3.088], [2.06, 2.921, 1.916], [0.978, 8.048, 8.822]]}}, "run_times": ["melt and quench on the learned potential PET-MAD-S 1.6 (with VASP's single points, to correct its pressure), 6 runs (102 atoms): 7,926 to 8,830 s each on 4 vCPUs (AMD EPYC).", "r²SCAN+rVV10 relaxation in VASP, 6 runs (102 atoms): 422 to 2,785 s each on 16 vCPUs (AMD EPYC, Intel Xeon).", "r²SCAN response to a field in VASP, 4 runs (102 atoms): 1,777 to 3,936 s each on 16 vCPUs (AMD EPYC, Intel Xeon).", "r²SCAN+rVV10 force constants in VASP, 4 runs (102 atoms): 563 to 966 s each on 16 vCPUs (AMD EPYC).", "r²SCAN+rVV10 elastic constants in VASP, 6 runs (102 atoms): 914 to 1,837 s each on 16 vCPUs (AMD EPYC).", "HSE06 levels in VASP, 4 runs (102 atoms): 333 to 420 s each on 16 vCPUs (AMD EPYC).", "r²SCAN optical spectrum in VASP, 4 runs (102 atoms): 875 to 1,148 s each on 16 vCPUs (AMD EPYC)."]}